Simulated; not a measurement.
{"formula": "Zn3BeTe4", "space_group": "P-43m", "property": "band gap under pressure", "method": {"name": "r²SCAN+rVV10, from cells of slightly less and more volume with the shape and atoms relaxed, at 0 K", "program": "dft", "known_error": "In our tests of r²SCAN on nine mostly stiff crystals without moments, the gap's dE/d ln V was on average 1.0 eV from the measured one and its dE/dP 7 meV per GPa, though a soft crystal's error per GPa can be many times that."}, "notes": ["The slopes leave out spin–orbit coupling, which can change them.", "The remaining notes are on the crystal's structure and ground state.", "The gap in r²SCAN+rVV10 is typically 20 to 30% too narrow, by our tests.", "With spin–orbit coupling a gap in r²SCAN+rVV10 is usually too narrow, so it needn't be nearer the real one than the gap without."], "caution": "Some of these results are doubtful; see the notes after them.", "values": {"gap_slope_with_pressure_meV_per_GPa": null, "gap_slope_with_log_volume_eV": null, "least_direct_gap_slope_with_log_volume_eV": null, "hydrostatic_bulk_modulus_GPa": 54.2}, "structure": {"cell": {"a": 5.973}, "sites": [["Zn", "3c", 0, 0.5, 0.5], ["Be", "1a", 0, 0, 0], ["Te", "4e", 0.2393, 0.2393, 0.2393]], "relaxed_in": "r²SCAN+rVV10", "starting_structure": "a calculated one, made by putting other elements into a structure from the Materials Project or the Crystallography Open Database and relaxing it with the learned potential PET-OMat"}, "ground_state": {"method": "r²SCAN+rVV10", "program": "dft", "energy_above_hull_meV_per_atom": 12, "band_gap_eV": 2.29, "band_gap_with_spin_orbit_eV": 2.01, "magnetic_order": "none"}, "notes_on_the_results": {"notes": ["With 2% less and more volume (steps of 0.02 in ln V), and the shape and atoms relaxed, the pressure changes by +1.13 and −1.04 GPa, which is a bulk modulus of 54.2 GPa.", "The r²SCAN+rVV10 gap changes by +11 meV when squeezed and by −43 meV when stretched. Those make no single slope. The squeezed side alone gives a dE/d ln V of −0.55 eV and the stretched side −2.17, and neither counts as a result.", "The least direct gap changes by −25 meV when squeezed and by −80 meV when stretched. Those make no single slope. The squeezed side alone gives a dE/d ln V of 1.27 eV and the stretched side −3.99, and neither counts as a result."]}, "run_times": {"this_property": ["r²SCAN+rVV10 relaxation in a fixed cell, 2 runs (8 atoms, 256 k-points): 12 s (1 step) and 20 s (3 steps) on 16 vCPUs (AMD EPYC).", "r²SCAN+rVV10 relaxation in a fixed cell (8 atoms, 256 k-points, 3 steps): 42 s on 4 vCPUs (AMD EPYC).", "r²SCAN+rVV10 single point with band energies, 3 runs (8 atoms, 54 k-points, bands at 26 k-points): 15 to 18 s each on 4 vCPUs (AMD EPYC), summing to 51 s.", "Together these used 15 vCPU-minutes."]}}